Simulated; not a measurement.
{"formula": "MnNiP", "space_group": "Pnma", "property": "magnetic ground state among collinear orders", "method": {"name": "r²SCAN", "program": "dft", "known_error": "On metals of V to Ni other than oxides and halides in our tests, it told rightly whether a magnet has a net moment or is an antiferromagnet in 82 of 96, made strong magnets' net moments 14% too large on average, and gave moments to 13 of 22 that have no magnetic order. Its competing phases and elements may have used one too. Put on one zero, their energies agreed within 0.13 meV per atom in nine of ten, but about one magnetic run in fifty ended in another state."}, "notes": ["The moments are spins alone, and a site's is that within a sphere whose radius is about 0.4 of its atom's shortest bond.", "r²SCAN can give a metal moments that are too large, or that the real one lacks, and can choose the wrong order.", "r²SCAN's large moments on Mn made several metals' volumes over 5% too large in our tests."], "caution": "Some of these results are doubtful; see the notes after them.", "values": {"magnetic_order": "antiferromagnetic", "kind_of_order_is_decided_in_this_method": true, "net_moment_μB_per_formula_unit": 0.0, "site_moments_μB": {"Mn": [3.44, -3.44], "P": [0.04, -0.04]}, "list_of_orders": [{"order": "the ground state's order (spins opposed in none of the Mn–Mn pairs at 2.97 Å, all at 3.18 Å and none at 3.61 Å)", "energy_meV_per_magnetic_atom": -40}, {"order": "spins opposed in half of the Mn–Mn pairs at 2.97 Å, all at 3.18 Å and all at 3.61 Å", "energy_meV_per_magnetic_atom": -35}, {"order": "spins opposed in half of the Mn–Mn pairs at 2.97 Å, half at 3.18 Å and none at 3.61 Å", "energy_meV_per_magnetic_atom": -34}, {"order": "spins opposed in all of the Mn–Mn pairs at 2.97 Å, half at 3.18 Å and none at 3.61 Å", "energy_meV_per_magnetic_atom": -27}, {"order": "parallel spins", "energy_meV_per_magnetic_atom": 0}]}, "structure": {"cell": {"a": 5.87, "b": 3.585, "c": 6.794}, "sites": [["Mn", "4c", 0.0286, 0.25, 0.1718], ["Ni", "4c", 0.1458, 0.25, 0.5617], ["P", "4c", 0.2651, 0.25, 0.8737]], "relaxed_in": "r²SCAN", "starting_structure": "a calculated one from the Materials Project"}, "ground_state": {"method": "r²SCAN", "program": "dft", "energy_above_hull_meV_per_atom": 0}, "notes_on_the_results": {"notes": ["By their coarse meshes of k-points, the list's energies can be several meV off.", "Spins are parallel out to 2.96 Å, and opposed in all of the Mn–Mn pairs at 3.12 Å and in none at 3.59 Å. The spins form alternating (100) layers, 2.9 Å apart.", "This is the lowest state found from 13 collinear starts. The list's distances and energies, per Mn, are from rougher runs with fewer k-points, on the structure relaxed from parallel spins. With the two compared states relaxed and with the full k-points, this state lies 63 meV per Mn below parallel spins. The list leaves out further states, from −19.7 up."]}}